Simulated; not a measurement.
{"formula": "RbSeS2", "space_group": "P1", "property": "band gap", "method": {"name": "HSE06, without phonons or spin–orbit coupling, but for the values that name the coupling", "program": "dft", "known_error": "In our tests on 150 semiconductors to which it gave 1 to 4 eV, HSE06 missed the measured gap by 0.3 eV on average, and was up to about 1 eV too narrow in ionic ones."}, "notes": ["HSE06's band edges were sought on its k-mesh, at points where the ground state's bands lie at or near their edges, and where its own levels pointed to a narrower gap. So a place that symmetry doesn't fix is usually taken from those bands, and is only rough.", "Coordinates of k are in the reciprocal axes of the conventional cell."], "structure": {"cell": {"a": 6.082, "b": 6.527, "c": 6.792, "alpha": 88.42, "beta": 74.71, "gamma": 66.31}, "sites": [["Rb", "1a", 0, 0, 0], ["Rb", "1a", 0.4823, 0.663, 0.4029], ["Se", "1a", 0.4767, 0.3483, 0.8589], ["Se", "1a", 0.9265, 0.1508, 0.5047], ["S", "1a", 0.1126, 0.4672, 0.1326], ["S", "1a", 0.1929, 0.3175, 0.3937], ["S", "1a", 0.5215, 0.0158, 0.7227], ["S", "1a", 0.6417, 0.7582, 0.8977]], "relaxed_in": "r²SCAN+rVV10", "starting_structure": "a calculated one from the Alexandria database"}, "values": {"band_gap_eV": 2.01, "gap_type": "indirect, but nearly direct", "valence_top_at": "near k = (0.32, 0.32, −0.15)", "conduction_bottom_at": "zone-boundary point k = (0.5, 0.5, 0)", "least_direct_gap_eV": 2.02, "least_direct_gap_at": "zone-boundary point k = (0.5, 0.5, 0)", "band_gap_with_spin_orbit_eV": 1.98}, "ground_state": {"method": "r²SCAN+rVV10", "program": "dft", "energy_above_hull_meV_per_atom": 61, "band_gap_eV": 1.43, "magnetic_order": "none"}, "notes_on_the_results": {"notes": ["At their nearest, the two edges' k-points lie 0.24 Å⁻¹ apart.", "The gap with spin–orbit coupling is HSE06's, less the 0.03 eV that the coupling takes from the gap in r²SCAN on this structure."]}, "run_times": {"this_property": ["HSE06 single point with band energies (8 atoms, 80 k-points, bands at 5 k-points): 43 s on 16 vCPUs (Intel Xeon).", "r²SCAN single point (8 atoms, 48 k-points): 13 s on 4 vCPUs (Intel Xeon).", "r²SCAN single point (8 atoms, 180 k-points): 11 s on 16 vCPUs (Intel Xeon).", "r²SCAN single point with band energies (8 atoms, 48 k-points, bands at 156 k-points): 9 s on 16 vCPUs (Intel Xeon).", "r²SCAN single point with band energies, 2 runs (8 atoms, 48 k-points): 16 s (bands at 15 k-points) and 25 s (bands at 22 k-points) on 4 vCPUs (Intel Xeon).", "r²SCAN+SOC single point with band energies (8 atoms, 48 k-points, with a search for the band edges over many further k-points): 33 s on 16 vCPUs (Intel Xeon).", "Together these used 29 vCPU-minutes.", "Of these, the runs added for a study of the band edges with spin–orbit coupling (methods run: r²SCAN, r²SCAN+SOC) used 18 vCPU-minutes.", "A calculation may also rest on runs that weren't added for it."]}}